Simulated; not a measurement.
{"formula": "NbPd6Ga", "space_group": "P4/mmm", "property": "relaxed structure and formation energy", "method": {"name": "r²SCAN", "program": "dft", "known_error": "On alloys and other crystals with few anions or none in our tests, it missed measured formation enthalpies by 0.05 eV per atom and volumes by 1.5% on average. Its competing phases and elements may have used one too. Put on one zero, their energies agreed within 0.13 meV per atom in nine of ten, but about one magnetic run in fifty ended in another state."}, "notes": ["A learned potential took the relaxation's first steps, and DFT finished it. No distortion of lower symmetry was looked for, except any that an order of spins or orbitals brings, so the crystal may be unstable against one.", "The hull is built from a list of measured and predicted phases of these elements, in the same method. Most of those were relaxed by a learned potential and then loosely by DFT, which in a few left the potential's cell as it was.", "In our tests the cohesive energies of 22 transition metals missed by 0.4 eV per atom on average, and a compound carries its elements' errors in proportion.", "The states at the Fermi level are averaged over about 0.1 eV.", "A label such as Pd1 counts that element's sites, in the structure's order.", "The formation energy is relative to bcc Nb, fcc Pd (ferromagnetic in r²SCAN, unlike the real metal; the moments lower that metal by about 10 meV per Pd atom) and α-Ga.", "Our list of phases has no other structure of this formula, so none was compared."], "values": {"formation_energy_eV_per_atom": -0.487, "energy_above_hull_meV_per_atom": 0, "cohesive_energy_eV_per_atom": 4.72, "band_gap_eV": 0.0, "states_at_fermi_level_per_eV_per_atom": 0.2, "unenhanced_sommerfeld_coefficient_mJ_per_K2_per_mol_of_atoms": 0.46, "density_g_per_cm3": 11.11, "volume_Å3_per_atom": 14.96, "magnetic_order": "none", "dimensions_of_bonding": 3, "is_polar": false, "nearest_neighbours_Å": {"Nb–Pd": 2.75, "Pd–Pd": 2.75, "Pd–Ga": 2.77}, "neighbours": {"Nb": "12 Pd (8 at 2.75 and 4 at 2.77 Å) [cuboctahedron]", "Pd1": "8 Pd at 2.75 Å and 4 Nb at 2.77 Å [cuboctahedron]", "Pd2": "4 Ga at 2.77 Å and 8 Pd at 2.78 Å [cuboctahedron]", "Pd3": "2 Nb at 2.75 Å, 8 Pd (2 at 2.75, 4 at 2.77 and 2 at 2.78 Å) and 2 Ga at 2.78 Å [cuboctahedron]", "Ga": "12 Pd (4 at 2.77 and 8 at 2.78 Å) [cuboctahedron]"}, "shortest_distances_of_other_pairs_Å": {"Nb–Ga": 3.91, "Nb–Nb": 3.91, "Ga–Ga": 3.91}, "lowest_mixture_of_other_formulas": [{"formula": "Pd2Ga", "space_group": "Pnma", "share_of_atoms": 0.375, "formation_energy_eV_per_atom": -0.645, "structure_is_from": "the Materials Project"}, {"formula": "NbPd5", "space_group": "Cmmm", "share_of_atoms": 0.375, "formation_energy_eV_per_atom": -0.357, "structure_is_from": "Alexandria"}, {"formula": "NbPd3", "space_group": "Pmmn", "share_of_atoms": 0.25, "formation_energy_eV_per_atom": -0.442, "structure_is_from": "the Materials Project"}], "energy_above_that_mixture_meV_per_atom": -1}, "structure": {"cell": {"a": 3.914, "c": 7.813}, "sites": [["Nb", "1a", 0, 0, 0], ["Pd", "1c", 0.5, 0.5, 0], ["Pd", "1d", 0.5, 0.5, 0.5], ["Pd", "4i", 0, 0.5, 0.2476], ["Ga", "1b", 0, 0, 0.5]], "relaxed_in": "r²SCAN", "before_relaxation": {"source": "a calculated one from the Alexandria database", "space_group": "P4/mmm", "cell": {"a": 3.951, "c": 7.888}, "sites": [["Nb", "1a", 0, 0, 0], ["Pd", "1c", 0.5, 0.5, 0], ["Pd", "1d", 0.5, 0.5, 0.5], ["Pd", "4i", 0, 0.5, 0.2474], ["Ga", "1b", 0, 0, 0.5]]}}, "notes_on_the_results": {"notes": ["The relaxed crystal is itself among the listed phases, one from Alexandria.", "No lower state came from starting with parallel or opposed spins.", "Its electrons could fill whole bands, but these overlap the next by at least 1.82 eV."]}, "run_times": {"relaxation_and_ground_state": ["The learned potential PET-MAD, first guess at the structure, which DFT may not use (8 atoms): 10 s on 4 vCPUs (Intel Xeon).", "r²SCAN single point, 11 runs: from 7 s (8 atoms, 300 k-points, light settings) to 40 s (16 atoms, 196 k-points, spin-polarised, light settings) on 4 vCPUs (AMD EPYC), summing to 3.6 min.", "r²SCAN single point (16 atoms, 150 k-points, spin-polarised, light settings): 11 s on 16 vCPUs (AMD EPYC).", "r²SCAN relaxation (8 atoms, 294 k-points, 6 steps): 43 s on 4 vCPUs (AMD EPYC).", "r²SCAN single point with band energies (8 atoms, 384 k-points, bands at 186 k-points): 19 s on 4 vCPUs (AMD EPYC).", "Together these used 22 vCPU-minutes."]}}